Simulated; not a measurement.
{"formula": "Ca[B(OH)4]2·2H2O", "space_group": "P2/c", "property": "Seebeck coefficient against doping and temperature", "of": {"carriers": "electrons"}, "method": {"name": "Boltzmann equation at a constant relaxation time, on HSE06's bands with spin–orbit coupling, as our own script fitted them to its levels and r²SCAN's", "program": "The DFT code and BoltzTraP2 26.3.1", "known_error": "In our only tests with gaps over 1 eV in r²SCAN, on three oxides and TiCoSb, whose gaps reach 2.2 eV, it fell short of all 14 measured coefficients, typically by a third."}, "notes": ["BoltzTraP2 interpolated the bands from 131 k-points that symmetry leaves distinct, and misses further points near the edges by about 1 meV.", "Each mass is that of one parabolic band with as many electrons and the same conductivity or Seebeck coefficient.", "The values without an axis are for grains of all orientations side by side. In so low a symmetry the axes are the conductivity's principal ones, which are found anew at each doping and temperature.", "While one sign of carrier conducts, the coefficient depends on how the relaxation time changes with energy, and not on its length. The second set of values has scattering in proportion to the density of states, which in doped crystals missed measurements by more, nearly always falling short, and sometimes had the wrong sign.", "The highest power factor is sought among the dopings of 10¹⁷ to 10²¹ per cm³ that give the coefficient the carriers' own sign, and leave the Fermi level within 0.5 eV of the gap.", "Doping only moves the Fermi level in the static crystal's bands, which is crude at 10²¹ per cm³. Phonon drag and polarons are left out, and whether the crystal can be so doped or so heated isn't calculated.", "The remaining notes are on the crystal's structure and ground state.", "The gap in r²SCAN+rVV10 is typically 20 to 30% too narrow, by our tests."], "caution": "Some of these results are doubtful; see the notes after them.", "structure": {"cell": {"a": 7.819, "b": 6.522, "c": 7.876, "beta": 104.43}, "sites": [["Ca", "2e", 0, 0.033, 0.25], ["H", "4g", 0.085, 0.3406, 0.0135], ["H", "4g", 0.2161, 0.4803, 0.2495], ["H", "4g", 0.3391, 0.1623, 0.8077], ["H", "4g", 0.3554, 0.2313, 0.4148], ["H", "4g", 0.3672, 0.3278, 0.0788], ["H", "4g", 0.3764, 0.0897, 0.1001], ["B", "4g", 0.1846, 0.2733, 0.5705], ["O", "4g", 0.0078, 0.225, 0.9646], ["O", "4g", 0.2286, 0.4817, 0.6336], ["O", "4g", 0.2279, 0.2532, 0.4007], ["O", "4g", 0.2718, 0.1129, 0.6931], ["O", "4g", 0.421, 0.2046, 0.0422]], "relaxed_in": "r²SCAN+rVV10", "starting_structure": "a measured one from the Crystallography Open Database"}, "values": {"net_doping_per_cm3": [1e+18, 1e+19, 1e+20, 1e+21], "seebeck_coefficient_microvolt_per_K": {"300 K": [-416, -224, -74, null], "600 K": [-506, -310, -133, null], "900 K": [-559, -362, -176, null]}, "seebeck_coefficient_with_scattering_by_density_of_states_microvolt_per_K": {"300 K": [-366, -180, -49, null], "600 K": [-457, -263, -96, null], "900 K": [-510, -313, -133, null]}, "seebeck_coefficient_by_axis_microvolt_per_K": {"best conducting": {"300 K": [-416, -224, -75, null], "600 K": [-506, -310, -134, null], "900 K": [-560, -363, -178, null]}, "second": {"300 K": [-416, -224, -74, null], "600 K": [-506, -310, -133, null], "900 K": [-559, -362, -176, null]}, "third": {"300 K": [-415, -223, -74, null], "600 K": [-505, -309, -132, null], "900 K": [-558, -361, -175, null]}}, "conductivity_over_relaxation_time_1e18_per_ohm_m_s": {"300 K": [0.051, 0.51, 4.9, null], "600 K": [0.05, 0.5, 4.8, null], "900 K": [0.048, 0.48, 4.7, null]}, "conductivity_over_relaxation_time_by_axis_1e18_per_ohm_m_s": {"best conducting": {"300 K": [0.052, 0.52, 5.1, null], "600 K": [0.051, 0.51, 5.0, null], "900 K": [0.05, 0.5, 4.9, null]}, "second": {"300 K": [0.051, 0.51, 4.9, null], "600 K": [0.05, 0.5, 4.9, null], "900 K": [0.049, 0.49, 4.8, null]}, "third": {"300 K": [0.049, 0.49, 4.7, null], "600 K": [0.048, 0.48, 4.6, null], "900 K": [0.047, 0.46, 4.5, null]}}, "fermi_level_above_the_conduction_band_bottom_eV": {"300 K": [-0.06, 0.01, 0.14, null], "600 K": [-0.17, -0.05, 0.12, null], "900 K": [-0.31, -0.13, 0.09, null]}, "conductivity_mass_in_electron_masses": {"300 K": [0.55, 0.56, 0.57, null], "600 K": [0.57, 0.57, 0.58, null], "900 K": [0.58, 0.58, 0.59, null]}, "seebeck_mass_in_electron_masses": {"300 K": [0.55, 0.55, 0.55, null], "600 K": [0.55, 0.55, 0.56, null], "900 K": [0.56, 0.56, 0.56, null]}, "highest_power_factor_over_relaxation_time_1e10_W_per_m_K2_s": {"300 K": 3.1, "600 K": 8.5, "900 K": 16}, "doping_at_that_power_factor_per_cm3": {"300 K": 4e+19, "600 K": 1e+20, "900 K": 2e+20}, "seebeck_coefficient_at_that_power_factor_microvolt_per_K": {"300 K": -129, "600 K": -133, "900 K": -132}, "gap_of_these_bands_eV": 7.52}, "ground_state": {"method": "r²SCAN+rVV10", "program": "dft", "energy_above_hull_meV_per_atom": 3, "magnetic_order": "none"}, "notes_on_the_results": {"notes": ["The bands are r²SCAN's, corrected by a fit to HSE06's own levels at 36 k-points. Near the edges the fit misses a point that is left out of it by about 2 meV, on average.", "The bands have a gap of 7.52 eV, against a gap of 6.24 eV in r²SCAN with spin–orbit coupling.", "Within 0.3 eV of their bottom, the conduction bands have minima at Γ (one valley).", "A null Seebeck coefficient at one doping is where the Fermi level would lie over 0.5 eV beyond the gap, which wasn't calculated.", "The remaining notes are on the crystal's structure and ground state.", "Its volume ends 6% smaller than in the measured structure from which it began. The calculation leaves out thermal and zero-point expansion."]}, "run_times": {"this_property": ["r²SCAN single point (50 atoms, 24 k-points): 19 s on 4 vCPUs (AMD EPYC).", "r²SCAN single point (50 atoms, 90 k-points): 12 s on 16 vCPUs (AMD EPYC).", "r²SCAN single point with band energies, 2 runs (50 atoms, 24 k-points): 9 s (bands at 21 k-points) and 23 s (bands at 84 k-points) on 16 vCPUs (AMD EPYC).", "r²SCAN+SOC single point with band energies, 4 runs (50 atoms, 24 k-points): from 38 s (bands at 32 k-points) to 1.9 min (bands at 85 k-points) on 16 vCPUs (Intel Xeon), summing to 3.9 min.", "Gaussian-process model of a hybrid's correction to the bands, 3 runs: 1 to 2 s each on 4 vCPUs (Intel Xeon), summing to 4 s.", "HSE06+SOC single point with band energies, 3 runs (50 atoms, 12 k-points, light settings): from 1.7 min (bands at 9 k-points) to 2.1 min (bands at 12 k-points) on 32 vCPUs (Intel Xeon), summing to 5.7 min.", "BoltzTraP2, band interpolation and Boltzmann transport (50 atoms, 21 bands, 131 irreducible k-points): 5 s on 4 vCPUs (Intel Xeon).", "BoltzTraP2, band interpolation and search for valleys (50 atoms, 21 bands, 131 irreducible k-points): 2 s on 4 vCPUs (Intel Xeon).", "Together these used 4.3 vCPU-hours."]}}